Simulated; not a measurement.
{"formula": "Pb2Ti3O8", "space_group": "C2/m", "property": "dielectric response", "method": {"name": "r²SCAN perturbation theory for the field, and r²SCAN+rVV10 finite displacements for the vibrations, at 0 K", "program": "dft", "known_error": "In our tests of r²SCAN on salts of Pb or Bi, without spin–orbit coupling, the static permittivity was typically 17% from the measured one and up to 68% (12 crystals), and no electronic permittivity under 10 was compared with a measurement."}, "notes": ["The indices and the reflectance, at normal incidence, hold well below the gap and above the vibrations, and the polarisability is by Clausius and Mossotti's relation. A single permittivity is a mean over directions, and the single index and the reflectance follow from the mean electronic permittivity. The principal indices are listed lowest first, and the birefringence is their spread.", "Tensors have x along a and y in the plane of a and b, and a Born tensor is that of the atom at its site's listed position, with a row for each direction of the field. An element's sites are numbered in the structure's order.", "The listed frequencies are harmonic, at Γ and transverse, with each degenerate set given once. Stability away from Γ wasn't calculated.", "The remaining notes are on the crystal's structure and ground state.", "The gap in r²SCAN+rVV10 is typically 20 to 30% too narrow, by our tests."], "values": {"static_permittivity": 52.4, "electronic_permittivity": 5.72, "ionic_permittivity": 46.7, "refractive_index": 2.39, "principal_refractive_indices": [2.311, 2.42, 2.44], "birefringence": 0.129, "reflectance_below_the_gap": 0.168, "electronic_polarisability_Å3_per_formula_unit": 25.8, "static_permittivity_tensor": [[31.7, 0, -10.4], [0, 76.3, 0], [-10.4, 0, 49.2]], "electronic_permittivity_tensor": [[5.34, 0, -0.05], [0, 5.85, 0], [-0.05, 0, 5.95]], "born_charges_e": [{"site": "Pb", "mean": 3.36, "tensor": [[4.21, 0, 0.5], [0, 2.75, 0], [0.7, 0, 3.11]]}, {"site": "Ti1", "mean": 5.91, "tensor": [[4.96, 0, -2.29], [0, 6.08, 0], [-2.1, 0, 6.7]]}, {"site": "Ti2", "mean": 5.27, "tensor": [[3.14, 0, 0.14], [0, 6.68, 0], [-0.32, 0, 5.99]]}, {"site": "O1", "mean": -2.93, "tensor": [[-2.02, 0, 0.04], [0, -3.13, 0], [-0.06, 0, -3.62]]}, {"site": "O2", "mean": -2.73, "tensor": [[-2.99, 0, 0.9], [0, -3.61, 0], [1.18, 0, -1.6]]}, {"site": "O3", "mean": -2.97, "tensor": [[-2.41, -1.03, -0.21], [-1.1, -2.87, 0.03], [-0.23, -0.01, -3.61]]}], "infrared_active_frequencies_cm-1": [91, 95, 120, 142, 159, 219, 269, 288, 303, 316, 415, 426, 450, 482, 489, 554, 598, 634], "permittivity_that_each_adds": [2.5, 6.75, 6.33, 2.27, 13.8, 9.17, 0.2, 0.03, 2.36, 1.08, 0.07, 0.05, 0.49, 0.4, 0.32, 0.74, 0.11, 0.02], "other_optical_frequencies_cm-1": [76, 81, 92, 113, 158, 253, 292, 348, 352, 393, 409, 421, 426, 503, 511, 553, 660, 684], "highest_polar_longitudinal_frequency_cm-1": 713}, "structure": {"cell": {"a": 12.214, "b": 5.999, "c": 5.133, "beta": 109.71}, "sites": [["Pb", "4i", 0.2933, 0, 0.8368], ["Ti", "2a", 0, 0, 0], ["Ti", "4h", 0, 0.2591, 0.5], ["O", "4i", 0.0874, 0, 0.3974], ["O", "4i", 0.4022, 0, 0.5365], ["O", "8j", 0.0905, 0.2273, 0.8908]], "relaxed_in": "r²SCAN+rVV10", "starting_structure": "a calculated one, made by putting other elements into a structure from the Materials Project or the Crystallography Open Database and relaxing it with the learned potential PET-OMat"}, "ground_state": {"method": "r²SCAN+rVV10", "program": "dft", "energy_above_hull_meV_per_atom": 39, "magnetic_order": "none"}, "notes_on_the_results": {"notes": ["Light that passes straight through the layers has indices of 2.420 and 2.430, which differ by 0.011.", "For a field straight across the layers the static permittivity is 27.1. Of the 46.7 that the ions add to the mean permittivity, 13.8 comes from the vibration at 159 cm⁻¹ (kinetic energy 67% O, 18% Ti and 15% Pb), 9.17 from that at 219 cm⁻¹ (61% O and 38% Ti) and 6.75 from that at 95 cm⁻¹ (73% Ti and 23% Pb). The lowest vibration that adds 0.1 or more is at 91 cm⁻¹ (67% Ti, 20% Pb and 13% O), and adds 2.50. The polar vibrations' mean frequency, weighted by what each adds and taken over inverse squares, is 140 cm⁻¹.", "The lowest optical vibration's kinetic energy is 68% Pb and 31% Ti, and the highest one's 97% O.", "The structure's symmetry forbids piezoelectricity."]}, "run_times": {"this_property": ["r²SCAN+rVV10 finite-difference Γ-point phonons with their ground state (13 atoms, 84 k-points): 1.7 min on 16 vCPUs (AMD EPYC).", "r²SCAN DFPT permittivity and Born charges with their ground state (13 atoms, 84 k-points, further k-points of its own for the field's response): 13 s on 16 vCPUs (AMD EPYC).", "Together these used 31 vCPU-minutes."]}}